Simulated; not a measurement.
{"formula": "Mg4PdZn3", "space_group": "P4/mmm", "property": "plasma frequency and Fermi velocity", "method": {"name": "r²SCAN", "program": "The DFT code and BoltzTraP2 26.3.1", "known_error": "In our tests on 28 metals, its plasma frequencies missed the measured ones by 13% in the median and were mostly too high, most of all in the magnets Fe and FeSn, at 1.7 and 2.6 times the measured."}, "notes": ["BoltzTraP2 interpolated the bands from 924 irreducible k-points. The sums over the Fermi surface are at 300 K, without spin–orbit coupling. The plasma frequency is Drude's, unscreened. All electrons are taken to have one mean free path λ, which isn't calculated. Correlations that make electrons heavier are left out."], "values": {"plasma_frequency_eV": 7.07, "rms_fermi_velocity_1e5_m_per_s": 10.7, "resistivity_times_mean_free_path_1e-16_ohm_m2": 11.3, "lowest_plasma_frequency_eV": 6.51, "highest_plasma_frequency_eV": 7.34, "resistivity_times_mean_free_path_along_best_axis_1e-16_ohm_m2": 10.7, "resistivity_times_mean_free_path_along_worst_axis_1e-16_ohm_m2": 12.6}, "structure": {"cell": {"a": 3.215, "c": 13.073}, "sites": [["Mg", "2g", 0, 0, 0.1156], ["Mg", "2g", 0, 0, 0.3713], ["Pd", "1c", 0.5, 0.5, 0], ["Zn", "1d", 0.5, 0.5, 0.5], ["Zn", "2h", 0.5, 0.5, 0.2419]], "relaxed_in": "r²SCAN", "starting_structure": "a calculated one from the Alexandria database"}, "ground_state": {"method": "r²SCAN", "program": "dft", "energy_above_hull_meV_per_atom": 56, "magnetic_order": "none"}, "notes_on_the_results": {"notes": ["The plasma frequency is 7.34 eV in the ab plane and 6.51 along c, with a root mean square of 7.07. On their own k-mesh, these sums have 0.28 states per eV and atom at the Fermi level.", "The resistivity times λ is 10.7 × 10⁻¹⁶ Ω m² in the ab plane and 12.6 along c, with a harmonic mean of 11.3."]}, "run_times": {"this_property": ["r²SCAN single point with band energies, 2 runs (8 atoms, 324 k-points): 12 s (bands at 72 k-points) and 15 s (bands at 162 k-points) on 4 vCPUs (AMD EPYC).", "r²SCAN single point with band energies, 5 runs (8 atoms, 324 k-points): from 7 s (bands at 360 k-points) to 10 s (bands at 924 k-points) on 16 vCPUs (AMD EPYC), summing to 44 s.", "BoltzTraP2, band interpolation and Boltzmann transport, 4 runs (8 atoms): from 11 s (4 bands, 72 irreducible k-points) to 15 s (5 bands, 924 irreducible k-points) on 4 vCPUs (AMD EPYC), summing to 52 s.", "Together these used 17 vCPU-minutes."]}}